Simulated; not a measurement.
{"formula": "ZnBeS2", "space_group": "Cm", "property": "orbital make-up of the electronic states", "method": {"name": "r²SCAN, with Löwdin's projections of the states", "program": "our DFT code", "known_error": "In our tests on 61 crystals, our DFT code and VASP agreed within 0.05 eV on a centre and 1 point on a share nine times in ten, but another choice of orbitals often changes a share by 10 to 60% of itself, and typically moves a centre by 0.1 eV, or by 0.3 for an early metal's d and 0.7 for a metal's p."}, "notes": ["Our DFT code projects the states on free atoms' orbitals, made orthogonal by Löwdin's method, and our own script averages over energy, so counts and shares are approximate.", "A shell's centre is the mean energy of the middle 80% of its filled states, over all its element's atoms, and its marks are the means around their 10% and 90% points. Its count includes its share of the bonds, so a formally empty shell has one too.", "In our tests against measurement (in arXiv:1505.05245 and arXiv:2007.11150), r²SCAN put the d states of Zn and Cd 1.6 to 3.2 eV too high.", "Energies are from the valence-band top, and states are counted down to −17 eV. A shell may have gaps between its marks, so its centre is a mean and needn't be a level. Weight in a distant band can pull a mark far out, and the centre too.", "The shares of the highest filled and the lowest empty state are means over any states that are degenerate with them. Those within 0.3 eV can differ, since a flatter band nearby can outweigh that state.", "The remaining notes are on the crystal's structure and ground state.", "The gap in r²SCAN is typically 20 to 30% too narrow, by our tests."], "caution": "Some of these results are doubtful; see the notes after them.", "values": {"filled_shells": {"Zn 3d": {"electrons_per_atom": 10.0, "centre_eV": -6.2, "lower_mark_eV": -6.5, "upper_mark_eV": -5.2}, "S 3p": {"electrons_per_atom": 4.9, "centre_eV": -2.79, "lower_mark_eV": -5.5, "upper_mark_eV": -0.9}}, "shares_within_0.3_eV_of_the_valence_band_top_percent": {"S 3p": 90, "Zn 3d": 6, "the rest": 3}, "shares_within_0.3_eV_of_the_conduction_band_bottom_percent": {"S 3p": 3, "Zn 3d": 1, "the rest": 97}, "shares_of_the_highest_filled_state_percent": {"S 3p": 92, "Zn 3d": 6, "the rest": 2}, "shares_of_the_lowest_empty_state_percent": {"S 3p": 2, "Zn 3d": 1, "the rest": 97}}, "structure": {"cell": {"a": 11.983, "b": 3.611, "c": 6.317, "beta": 99.55}, "sites": [["Zn", "2a", 0, 0, 0], ["Zn", "2a", 0.2434, 0, 0.7345], ["Be", "2a", 0.4926, 0, 0.4851], ["Be", "2a", 0.7488, 0, 0.2483], ["S", "2a", 0.1962, 0, 0.0763], ["S", "2a", 0.4392, 0, 0.7849], ["S", "2a", 0.6717, 0, 0.5272], ["S", "2a", 0.9284, 0, 0.3209]], "relaxed_in": "r²SCAN", "starting_structure": "a calculated one from the Alexandria database"}, "ground_state": {"method": "r²SCAN", "program": "our DFT code", "energy_above_hull_meV_per_atom": 23, "magnetic_order": "none"}, "notes_on_the_results": {"notes": ["The rest of the states lies in shells that aren't named, such as most elements' outer s, or in no orbital, as between the atoms. At the conduction-band bottom it is so large that the named shells are a poor description. Most metals' empty p shells aren't projected on, so their neighbours' counts and shares take in part of that weight."]}, "run_times": {"this_property": ["Our DFT code, r²SCAN single point with density of states (8 atoms, 196 k-points, 2,304-point k-mesh for the density of states): 24 s on 16 vCPUs (AMD EPYC)."]}}